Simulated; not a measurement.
{"formula": "CeSe4Cl6", "space_group": "P-1", "property": "spin–orbit splittings at the band edges", "method": {"name": "r²SCAN with spin–orbit coupling", "program": "dft", "known_error": "In our tests on 11 semiconductors with no atom heavier than tellurium, r²SCAN's split-off energies were typically 5% under the measured ones (in Carrier and Wei, arXiv:cond-mat/0403409), while its gaps are usually too narrow, and its spin splittings have had only one test against measurement (Sakano et al., arXiv:1205.3005)."}, "notes": ["The bands, and so the gap, were made self-consistent with spin–orbit coupling, with no atom moved.", "The crystal has an inversion, which with time reversal keeps every level twofold, so no band's spins are split.", "Coordinates of k are in the reciprocal axes of the conventional cell."], "caution": "The crystal's structure or ground state is in some doubt; see the notes after the results.", "values": {"r²SCAN_gap_without_the_coupling_eV": 1.58, "r²SCAN_gap_with_the_coupling_eV": 1.51, "valence_top_at": "zone-boundary point k = (0, 0, 0.5)", "conduction_bottom_at": "zone-boundary point k = (0.5, 0.5, 0.5)", "valence_spin_splitting_meV": 0, "valence_spin_splitting_coefficient_α_eV_Å": 0, "conduction_spin_splitting_meV": 0, "conduction_spin_splitting_coefficient_α_eV_Å": 0}, "structure": {"cell": {"a": 7.242, "b": 7.302, "c": 8.103, "alpha": 60.79, "beta": 83, "gamma": 60.57}, "sites": [["Ce", "1a", 0, 0, 0], ["Se", "2i", 0.3409, 0.239, 0.3036], ["Se", "2i", 0.3776, 0.8613, 0.5039], ["Cl", "2i", 0.0264, 0.7824, 0.8068], ["Cl", "2i", 0.1301, 0.268, 0.7338], ["Cl", "2i", 0.4082, 0.6696, 0.1571]], "relaxed_in": "r²SCAN+rVV10", "starting_structure": "a calculated one from the Alexandria database"}, "ground_state": {"method": "r²SCAN+rVV10", "program": "dft", "energy_above_hull_meV_per_atom": 30, "magnetic_order": "none"}, "notes_on_the_results": {"notes": ["Without the coupling, the conduction edge at the zone-boundary point k = (0.5, 0.5, 0.5) has three levels within 189 meV. With it, the second pair of levels there lies 95 meV higher than the first, and the third 222 meV higher. The closest fit to one threefold level has a split-off energy of 106 meV. That doesn't count as a value, since they may be unrelated f levels of Ce.", "Without the coupling, the valence edge isn't a threefold level that lies clear of the other bands, so it gets no split-off energy.", "The remaining notes are on the crystal's structure and ground state.", "The crystal's relaxation moved far from the starting structure.", "In our tests on crystals of molecules, so narrow a gap in r²SCAN+rVV10 was typically 25 to 40% narrower than HSE06's, which may itself be too narrow."]}, "run_times": {"this_property": ["r²SCAN single point (11 atoms, 36 k-points): 17 s on 4 vCPUs (Intel Xeon).", "r²SCAN single point (11 atoms, 5×5×5 k-mesh): 11 s on 16 vCPUs (Intel Xeon).", "r²SCAN single point with band energies, 2 runs (11 atoms, 36 k-points): 11 s (bands at 52 k-points) and 14 s (bands at 125 k-points) on 16 vCPUs (Intel Xeon).", "r²SCAN+SOC single point with band energies (11 atoms, 36 k-points, with a search for the band edges over many further k-points): 27 s on 16 vCPUs (Intel Xeon).", "Together these used 18 vCPU-minutes."]}}